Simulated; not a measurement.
{"formula": "Li4P4O8N4H4·4H2O", "space_group": "P-1", "property": "relaxed structure and formation energy", "method": {"name": "r²SCAN", "program": "dft", "known_error": "On oxides and halides in our tests, it missed measured formation enthalpies by 0.07 eV per atom and volumes by 1% on average. Its competing phases and elements may have used one too. Put on one zero, their energies agreed within 0.13 meV per atom in nine of ten, but about one magnetic run in fifty ended in another state."}, "notes": ["The hull is built from a list of measured and predicted phases of these elements, in the same method. Most of those were relaxed by a learned potential and then loosely by DFT, which in a few left the potential's cell as it was.", "The formation energy leaves out zero-point energy, which matters with so much hydrogen, and in our tests those of compounds rich in N–H bonds lay 0.06 to 0.19 eV per atom below their measured enthalpies.", "A label such as Li1 counts that element's sites, in the structure's order.", "Our list of phases has no other structure of this formula, so none was compared.", "The gap in r²SCAN is typically 20 to 30% too narrow, by our tests."], "values": {"formation_energy_eV_per_atom": -1.494, "energy_above_hull_meV_per_atom": 64, "cohesive_energy_eV_per_atom": 4.3, "band_gap_eV": 5.25, "gap_is_direct": true, "least_direct_gap_eV": 5.25, "density_g_per_cm3": 1.99, "volume_Å3_per_atom": 9.54, "magnetic_order": "none", "dimensions_of_bonding": 3, "is_polar": false, "nearest_neighbours_Å": {"O–H": 0.98, "N–H": 1.02, "P–O": 1.5, "Li–O": 1.9}, "neighbours": {"Li1 and Li2": "4 O at 1.90 to 1.96 Å [LiO₄, with angles of 95 to 118°]", "P1 and P2": "2 O at 1.50 to 1.51 Å (117° apart) and 2 N at 1.67 Å", "O1 and O5": "2 H at 0.98 Å (105 to 107° apart) and 1 Li at 1.95 to 1.96 Å", "O2 and O3": "1 P at 1.50 Å and 2 Li at 1.90 to 1.95 Å", "O4 and O6": "1 P at 1.50 to 1.51 Å and 1 Li at 1.93 to 1.94 Å", "N1 and N2": "1 H at 1.02 Å and 2 P at 1.67 Å (P–N–P 129 to 133°)", "H1, H4 and H6": "1 O at 0.98 Å, facing 1 O at 1.86 to 1.88 Å (O–H···O 167 to 173°)", "H2 and H3": "1 N at 1.02 Å, facing 1 O at 2.01 to 2.09 Å (N–H···O 145 to 167°)", "H5": "1 O at 0.98 Å, facing 1 O at 1.73 Å (O–H···O 164°)"}, "shortest_distances_of_other_pairs_Å": {"Li–Li": 2.53}, "lowest_mixture_of_other_formulas": [{"formula": "(NH4)4P2O7", "space_group": "C2/c", "share_of_atoms": 0.575, "formation_energy_eV_per_atom": -1.06, "structure_is_from": "the Materials Project"}, {"formula": "Li4P2O7", "space_group": "P2_1/c", "share_of_atoms": 0.361, "formation_energy_eV_per_atom": -2.542, "structure_is_from": "the Materials Project"}, {"formula": "PN2H", "space_group": "P2_12_12_1", "share_of_atoms": 0.064, "formation_energy_eV_per_atom": -0.476, "structure_is_from": "the Materials Project"}], "energy_above_that_mixture_meV_per_atom": 64}, "structure": {"cell": {"a": 4.86, "b": 8.482, "c": 8.788, "alpha": 101.76, "beta": 102.57, "gamma": 94.29}, "sites": [["Li", "2i", 0.1332, 0.1385, 0.501], ["Li", "2i", 0.1904, 0.4307, 0.0739], ["P", "2i", 0.3957, 0.7732, 0.0052], ["P", "2i", 0.4771, 0.9254, 0.7275], ["O", "2i", 0.1357, 0.334, 0.6641], ["O", "2i", 0.2108, 0.6174, 0.9874], ["O", "2i", 0.2469, 0.9707, 0.6056], ["O", "2i", 0.2886, 0.2317, 0.9572], ["O", "2i", 0.3334, 0.4894, 0.3058], ["O", "2i", 0.3161, 0.1795, 0.3363], ["N", "2i", 0.2979, 0.8329, 0.8335], ["N", "2i", 0.3188, 0.9112, 0.1499], ["H", "2i", 0.0268, 0.6047, 0.3354], ["H", "2i", 0.0832, 0.8253, 0.7908], ["H", "2i", 0.1076, 0.9045, 0.1467], ["H", "2i", 0.1773, 0.3035, 0.7676], ["H", "2i", 0.351, 0.384, 0.3354], ["H", "2i", 0.4744, 0.4531, 0.6682]], "relaxed_in": "r²SCAN", "before_relaxation": {"source": "a calculated one from the Materials Project", "space_group": "P-1", "cell": {"a": 5.078, "b": 8.604, "c": 8.995, "alpha": 100.74, "beta": 103.8, "gamma": 94.62}, "sites": [["Li", "2i", 0.1442, 0.1327, 0.49], ["Li", "2i", 0.185, 0.43, 0.0717], ["P", "2i", 0.3999, 0.7696, 0.0088], ["P", "2i", 0.4658, 0.9269, 0.7325], ["O", "2i", 0.1523, 0.3271, 0.6536], ["O", "2i", 0.2069, 0.6208, 0.9916], ["O", "2i", 0.2344, 0.9702, 0.6128], ["O", "2i", 0.2963, 0.2419, 0.9521], ["O", "2i", 0.3192, 0.4818, 0.3007], ["O", "2i", 0.3327, 0.1726, 0.3299], ["N", "2i", 0.3038, 0.8309, 0.8383], ["N", "2i", 0.3375, 0.9091, 0.1499], ["H", "2i", 0.0032, 0.6115, 0.3478], ["H", "2i", 0.096, 0.8243, 0.7976], ["H", "2i", 0.1364, 0.9022, 0.1507], ["H", "2i", 0.1912, 0.2955, 0.7565], ["H", "2i", 0.3458, 0.3753, 0.3269], ["H", "2i", 0.4974, 0.4565, 0.6709]]}}, "notes_on_the_results": {"notes": ["DFT reaches this structure both by itself and after a learned potential has taken the relaxation's first steps. No distortion of lower symmetry was looked for, except any that an order of spins or orbitals brings, so the crystal may be unstable against one.", "Through its 4 O, each Li shares an edge with 1 Li, and corners with 3 P. Through its 2 O and 2 N, each P shares corners with 3 Li and 2 P (P–N–P 129 to 133°).", "The formation energy is relative to bcc Li, black P (measured enthalpies usually start from red P or else from white P, which lies higher), O₂ molecules, N₂ molecules and H₂ molecules.", "The relaxed crystal is itself among the listed phases, one from the Materials Project, and the Materials Project or the COD lists a sample in its space group.", "No moments survive from a start with parallel spins.", "The band gap is direct, at Γ. The valence bands are as high at the zone-boundary point k = (0, 0, 0.5), to within 0.01 eV. Here k is in the reciprocal axes of the conventional cell."]}, "run_times": {"relaxation_and_ground_state": ["The learned potential PET-MAD, first guess at the structure, which DFT may not use (36 atoms): 17 s on 4 vCPUs (Intel Xeon).", "r²SCAN single point, 3 runs (36 atoms): from 10 s (30 k-points, spin-polarised) to 20 s (128 k-points) on 16 vCPUs (AMD EPYC), summing to 41 s.", "r²SCAN relaxation, 2 runs (36 atoms, 6 steps): 8 s (36 k-points) and 11 s (16 k-points) on 16 vCPUs (AMD EPYC).", "r²SCAN single point with band energies, 2 runs (36 atoms, 36 k-points): 7 s (bands at 14 k-points) and 19 s (bands at 108 k-points) on 16 vCPUs (AMD EPYC).", "Together these used 24 vCPU-minutes."]}}